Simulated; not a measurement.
{"formula": "Nb2Fe3Cu", "space_group": "P6_3/mmc", "property": "Bader charges", "method": {"name": "r²SCAN, with Bader's analysis of the density", "program": "our DFT code", "known_error": "In our tests on over 100 crystals, our DFT code's and VASP's mean charges of an element differed by 0.01 e in the median, and by about 0.3 e at most, in perchlorates, where our DFT code's match a calculation with all the electrons."}, "notes": ["A Bader charge is not an oxidation state: in a salt it's usually smaller, and in an alloy it also counts how the atoms share the space.", "Our own script averages the atoms' charges, and gives any maximum of the density on a bond between two like atoms of a non-metal or metalloid to those atoms.", "Electrons between the atoms, as in an electride, count as an atom's unless the density has a maximum there.", "The remaining notes are on the crystal's structure and ground state.", "r²SCAN puts the magnetic metals Cr, Fe and Co too low in energy beside many of their compounds, so one that has been made can seem unstable, most of all where that element is among its competing phases.", "r²SCAN can give a metal moments that are too large, or that the real one lacks, and can choose the wrong order."], "values": {"mean_charges_e": {"Nb": 0.83, "Fe": -0.34, "Cu": -0.64}, "mean_basin_volumes_Å3": {"Nb": 15.0, "Fe": 12.7, "Cu": 12.8}}, "structure": {"cell": {"a": 4.817, "c": 8.047}, "sites": [["Nb", "4f", "1/3", "2/3", 0.06], ["Fe", "6h", 0.8305, 0.661, 0.25], ["Cu", "2a", 0, 0, 0]], "relaxed_in": "r²SCAN", "starting_structure": "a calculated one from the Alexandria database"}, "ground_state": {"method": "r²SCAN", "program": "our DFT code", "energy_above_hull_meV_per_atom": 19, "magnetic_order": "antiferromagnetic"}, "run_times": {"this_property": ["Our DFT code, r²SCAN single point with Bader charges (12 atoms, 600 k-points, spin-polarised): 40 s on 16 vCPUs (AMD EPYC)."]}}